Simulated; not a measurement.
{"series": "Monolayers with W on the site of a cation beside O on the site of an anion", "what_changes": "the host", "about": "These values are gathered from the members' own records, and the series may have further members that aren't given here. A pair of members is compared in the methods that have both. The methods disagree on it if two put it in opposite orders, each by more than any stated margin, and it's otherwise too close to tell if one is within that margin. Signs are counted likewise. A percentage is null where the mean size is within the margin. Agreement between methods doesn't show that they're right.", "quantities": [{"quantity": "the neutral defect's formation energy, with every element from its own phase, in eV", "methods_and_checks": ["Plane-wave DFT, of single defects or pairs in free-standing monolayers, in cells of 72 to 252 sites at Γ, with no spin–orbit coupling. Each charge's lowest shape and spin was searched for, and charged cells are corrected to a lone defect. HSE06, r²SCAN+rVV10 and rev-vdW-DF2 are relaxed on their own lattices. The screened hybrid, whose exact exchange follows the sheet's screening, is a single point on HSE06's structure. X_Y is X on a site of Y, v a vacancy, ad an adatom and i an interstitial. The levels missed their lab check, by about 15% of the gap against 12 that were measured on substrates, and ordered those no better than chance. HSE06's type of doping was right in 24 of 26 cases. No formation energy was checked against a measurement."], "members": [{"member": "W_Mo–O_S in MoS₂", "HSE06": -0.93, "r²SCAN+rVV10": -1.2, "rev-vdW-DF2": -1.26}, {"member": "W_Mo–O_Se in MoSe₂", "HSE06": -0.9, "r²SCAN+rVV10": -1.23, "rev-vdW-DF2": -1.37}, {"member": "W_Mo–O_Te in MoTe₂", "HSE06": -0.93, "r²SCAN+rVV10": -1.31, "rev-vdW-DF2": -1.49}, {"member": "W_Hf–O_S in HfS₂", "HSE06": 2.5, "r²SCAN+rVV10": 2.34, "rev-vdW-DF2": 2.01}], "agreement": {"margin": 0.1, "all methods": {"on_each_member's_sign": {"agree": 4, "disagree": 0}, "on_each_pair's_order": {"agree": 3, "disagree": 0, "too_close_to_tell": 3}}, "r²SCAN+rVV10 against HSE06": {"on_each_member's_sign": {"agree": 4, "disagree": 0}, "on_each_pair's_order": {"agree": 3, "disagree": 0, "too_close_to_tell": 3}, "mean_difference": -0.285, "mean_absolute_difference_as_percent_of_the_mean_size": 21.7, "mean_absolute_difference_in_changes_between_members_as_percent_of_their_mean_size": 7.0}, "rev-vdW-DF2 against HSE06": {"on_each_member's_sign": {"agree": 4, "disagree": 0}, "on_each_pair's_order": {"agree": 3, "disagree": 0, "too_close_to_tell": 3}, "mean_difference": -0.463, "mean_absolute_difference_as_percent_of_the_mean_size": 35.2, "mean_absolute_difference_in_changes_between_members_as_percent_of_their_mean_size": 6.9}}}, {"quantity": "the (0/-1) level, in eV above the middle of each method's own gap", "methods_and_checks": ["Plane-wave DFT, of single defects or pairs in free-standing monolayers, in cells of 72 to 252 sites at Γ, with no spin–orbit coupling. Each charge's lowest shape and spin was searched for, and charged cells are corrected to a lone defect. HSE06, r²SCAN+rVV10 and rev-vdW-DF2 are relaxed on their own lattices. The screened hybrid, whose exact exchange follows the sheet's screening, is a single point on HSE06's structure. X_Y is X on a site of Y, v a vacancy, ad an adatom and i an interstitial. The levels missed their lab check, by about 15% of the gap against 12 that were measured on substrates, and ordered those no better than chance. HSE06's type of doping was right in 24 of 26 cases. No formation energy was checked against a measurement."], "members": [{"member": "W_Mo–O_S in MoS₂", "note": "No such level was found in or near the gap."}, {"member": "W_Mo–O_Se in MoSe₂", "note": "No such level was found in or near the gap."}, {"member": "W_Mo–O_Te in MoTe₂", "note": "HSE06's gap is 1.57 eV. In HSE06 and the screened hybrid the perfect sheet's own level for trapped electrons is deeper than this one or within 0.2 eV of it, so in this step the defect holds them little better, if at all.", "HSE06": 0.67, "screened hybrid": 0.79, "r²SCAN+rVV10": 0.75}, {"member": "W_Hf–O_S in HfS₂", "note": "HSE06's gap is 2.18 eV.", "HSE06": 0.44, "screened hybrid": 0.38, "r²SCAN+rVV10": 0.39, "rev-vdW-DF2": 0.39}], "agreement": {"margin": 0.1, "all methods": {"on_each_member's_sign": {"agree": 2, "disagree": 0}, "on_each_pair's_order": {"agree": 1, "disagree": 0}}, "screened hybrid against HSE06": {"on_each_member's_sign": {"agree": 2, "disagree": 0}, "on_each_pair's_order": {"agree": 1, "disagree": 0}, "mean_difference": 0.03, "mean_absolute_difference_as_percent_of_the_mean_size": 16.2, "mean_absolute_difference_in_changes_between_members_as_percent_of_their_mean_size": 78.3}, "r²SCAN+rVV10 against HSE06": {"on_each_member's_sign": {"agree": 2, "disagree": 0}, "on_each_pair's_order": {"agree": 1, "disagree": 0}, "mean_difference": 0.015, "mean_absolute_difference_as_percent_of_the_mean_size": 11.7, "mean_absolute_difference_in_changes_between_members_as_percent_of_their_mean_size": 56.5}}}]}